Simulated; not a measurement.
{"property": "binding of a point defect to a dislocation", "host": "GaP", "host_structure": "zinc-blende", "dislocation": "90° Shockley partial", "burgers_vector": "1/6⟨112⟩, 2.23 Å long", "line": "⟨110⟩", "glide_plane": "{111}", "core": "P core", "form": "glide set, with the double-period reconstruction", "defect": "Au in place of Ga", "series": ["Substitutes for Ga, and its vacancy, at the 90° Shockley partial (P core; double period) in GaP, by defect", "Au in place of Ga at the dislocations of GaP, by dislocation"], "definition": "The defect's energy in the perfect crystal less that at its best place found at the core, each over the same cell without it, so that a positive value means attraction. The defect is defined by the atoms added and removed, and may take any shape. The main value has the Fermi level at the middle of each method's own gap, and on each side the charge that HSE06 makes stable there, among those found. The cores' own bands keep their filling.", "cell": "A periodic cell of 576 atoms, 15.4 Å long along the line, has two straight dislocations of opposite sign, joined by a ribbon of intrinsic stacking fault. Each lies 19 Å from the nearest other, and the cell was strained to cancel its mean stress, except along the line. The two cores are chemically unlike, and can carry opposite charges, which shifts each one's electrostatic potential. One dislocation takes the defect.", "method": "Plane-wave PAW DFT in our DFT code, at 0 K, with no vibrations or spin–orbit coupling. Every run has a cutoff of 330 eV (the middle of its fade, and below the program's default for many elements) and Gaussian smearing of 0.01 eV. r²SCAN relaxed the structures, at its own lattice. The values in HSE06 and a dielectric-dependent r²SCAN hybrid (10.7% exact exchange, which is 1/ε∞ in r²SCAN) are single points on those. Each supercell's energy follows our DFT code's search for lower electronic states, magnetic ones included. The reference is a perfect supercell of 576 atoms with the same length along the line. Forces are under 0.02 eV/Å, at the k-point (¼, ¼, ¼). Charged cells have Kumagai and Oba's correction, with r²SCAN's static permittivity (a mean of 11.4), and the two cells are aligned by the potential at the atoms farthest from the cores. A charge counts only where our own test finds its carriers bound to the defect, and not spread through the cell or along a core. A carrier that only a hybrid's own relaxation would trap is missed.", "search": "At the core the learned potential PET-MAD made 65 relaxations, from unlike sites and from random leaps. At each charge of the main search another learned potential relaxed 45 starts. DFT relaxed 15 structures: the lowest of those and some sites picked for their strain or bonding, and at other charges its own lowest and some with a bond opened. The perfect crystal was searched likewise, with 8 in DFT.", "known_errors": "This kind of calculation missed its small check against measurements. In Si, r²SCAN binds neutral O 44% and neutral B 90% more strongly than measured, and neutral Au 53% more weakly, though measurements average over sites. A weaker check of sites, mostly against images of nitride alloys, passed with 9 of 10: in eight cases in GaN, AlN and diamond (four from one experiment) r²SCAN puts the solute on the observed side of the core, as its size alone would, and in GaN it picks the dislocation that gathers more Al, but not the one that gathers more Mg. Binding energies in other hosts, and the charge levels, are unchecked. In 15 repeats, a cell with 1.8 times the atoms changed r²SCAN's binding by 0.025 eV (3%) on average, and by up to 0.08 eV (20%) for a charged dopant in GaAs. In 5, a longer line changed it by 0.016 eV (1%) on average. In 29 random cases, two searches from different seeds, one twice as wide and neither with exchanges of atoms, gave main values within 0.05 eV in 25. For a vacancy and an interstitial in SiC they differed by 0.6 and 0.7 eV (19 and 66%). In 6 cases the energy at some charge differed by over 0.1 eV, so the other charges and the levels are less sure. On 67 bindings in 14 semiconductors, r²SCAN in VASP differed by 0.024 eV (2%) on average, and at most by 0.18 eV (43%), for Cu in InP. That leaves out five in which VASP ended in another spin state, and those in which it gave no value. In 58 tests of r²SCAN, PBEsol and RPBE on small cells, these settings gave forces within 0.5% of those at 600 eV with the default cores.", "doubts": ["A charged defect's binding here includes the electrostatic potential of a charged line, which depends on the distance to the other core, and in a real crystal on its screening.", "Some of these results are doubtful; see the notes after them."], "charge": {"at_the_core": -2, "in_the_perfect_crystal": -2}, "binding_energy_eV": {"r²SCAN": 1.43, "HSE06": 1.47, "dielectric-dependent r²SCAN hybrid": 1.47}, "agreement": "All find attraction. They span 0.04 eV, or 3% of their mean size.", "by_charge": {"+2": {"r²SCAN at the core": "not calculated", "r²SCAN in the perfect crystal": "4 P at 2.40–2.41 Å, 0.0 μB, and metastable, as freeing carriers to a band gains 0.15 eV"}, "+1": {"r²SCAN at the core": "not calculated", "r²SCAN in the perfect crystal": "4 P at 2.41–2.42 Å, 3.0 μB"}, "0": {"r²SCAN at the core": "leaves holes in a band", "r²SCAN in the perfect crystal": "4 P at 2.40–2.41 Å, 0.0 μB"}, "−1": {"r²SCAN at the core": "4 P at 2.38–2.48 Å, 1.0 μB", "r²SCAN in the perfect crystal": "4 P at 2.40–2.41 Å, 1.0 μB", "binding_eV": {"r²SCAN": 1.35, "HSE06": 1.41}}, "−2": {"r²SCAN at the core": "4 P at 2.42–2.45 Å, 0.0 μB", "r²SCAN in the perfect crystal": "4 P at 2.40 Å, 0.0 μB", "binding_eV": {"r²SCAN": 1.43, "HSE06": 1.47}}, "−3": {"r²SCAN at the core": "4 P at 2.42–2.45 Å, 1.0 μB, but not stable while the clean core is neutral, so the core itself may hold these carriers", "r²SCAN in the perfect crystal": "not calculated"}}, "charge_levels": {"about": "Transitions between the charges that count, in eV above the perfect crystal's valence edge, so with no shallow, hydrogen-like ones. HSE06 has only the charges that r²SCAN makes stable, or nearly so, in or near its gap, at the core or in the crystal. The core's are given only within the window in which the clean core stays neutral, as judged by the clean array's bands and by opening a bond to trap two carriers. Here it's narrowed by a deeper trap, which separate runs found by relaxing a guest's charged form without the guest.", "r²SCAN": {"crystal's_gap": 1.85, "in_the_perfect_crystal": {"+1/0": 0.07, "0/−1": 0.4, "−1/−2": 0.81}, "window": [0.45, 0.92], "at_the_core": {"−1/−2": 0.73}, "binding_eV_with_the_Fermi_level_at_the_window's_ends": [1.35, 1.43]}, "HSE06": {"crystal's_gap": 2.23, "in_the_perfect_crystal": {"+1/0": 0.13, "0/−1": 0.55, "−1/−2": 1.0}, "window": [0.52, 1.25], "at_the_core": {"−1/−2": 0.94}, "binding_eV_with_the_Fermi_level_at_the_window's_ends": [1.38, 1.47]}}, "structures_in_r²SCAN": {"about": "Of the main states. Atoms are given in Å from the guest, with z along the line, and at the core y normal to {111}. The crystal's nearest neighbours are 2.36 Å apart. A Löwdin charge depends on its basis, and suits only a comparison of the two places.", "clean_core": {"period_ang": 7.71, "in_7.71_ang_of_line": {"rings_of_3_4_5_or_7_atoms": {"5": 4, "7": 8}, "atoms_without_their_four_usual_neighbours": {"P bonded to 3 Ga and 1 P": 4}}, "shortest_and_longest_bonds_ang": {"Ga–P": [2.29, 2.49], "P–P": [2.25, 2.25]}, "least_and_greatest_bond_angle_deg": [93, 133]}, "at_the_core": {"ang_from_the_core's_middle": 0.9, "side": "away from the extra half-plane (stretched)", "clean_site's_Voronoi_volume_percent_over_the_crystal's": 4.0, "clean_site's_neighbours": {"P": 4}, "electron's_potential_energy_at_the_clean_site_over_the_far_atoms'_eV": -0.59, "nearest_atoms": "4 P at 2.42–2.45 Å", "ang_off_its_site": 0.16, "host_atoms_that_moved_over_0.3_bonds": 0, "Lowdin_charge_e": 0.67, "moment_added_to_the_cell_muB": 0.0, "charge_correction_eV": 0.26, "atoms": ["Au 0.00 0.00 0.00", "P -0.07 -0.99 2.20", "P 1.36 -0.94 -1.77", "P -2.19 -0.88 -0.63", "P 0.65 2.31 -0.49", "Ga -0.45 3.06 1.40", "Ga -3.28 -0.02 1.21", "Ga 0.50 -3.25 1.62", "P 3.45 -0.99 -0.94", "P -2.14 -0.99 3.03", "P -2.80 2.32 1.34", "Ga -0.43 3.11 -2.41", "Ga 1.34 0.00 3.73", "Ga -3.04 -0.01 -2.58", "Ga 0.79 -3.20 -2.30", "Ga -2.56 -3.17 -0.59", "P 0.79 2.32 3.39", "Ga 1.41 0.01 -3.96"]}, "in_the_perfect_crystal": {"nearest_atoms": "4 P at 2.40 Å", "ang_off_its_site": 0.01, "host_atoms_that_moved_over_0.3_bonds": 0, "Lowdin_charge_e": 0.7, "moment_added_to_the_cell_muB": 0.0, "charge_correction_eV": 0.27, "atoms": ["Au 0.00 0.00 0.00", "P 1.14 -0.80 1.95", "P -2.26 -0.80 0.00", "P 0.00 2.40 0.00", "P 1.14 -0.80 -1.95", "Ga 0.04 -0.03 3.83", "Ga 0.04 -0.03 -3.83", "Ga -3.34 -0.03 1.89", "Ga -1.08 3.16 1.89", "Ga -3.34 -0.03 -1.89", "Ga -1.08 3.16 -1.89", "Ga 2.18 3.16 0.00", "Ga -2.25 -3.11 0.00", "Ga 3.31 -0.03 1.95", "Ga 1.13 -3.11 1.95", "Ga 3.31 -0.03 -1.95", "Ga 1.13 -3.11 -1.95"]}}, "notes_on_the_results": {"doubts": ["In r²SCAN the clean cell would itself take up charge at that Fermi level, so the neutral line isn't the true reference there."]}, "run_times": ["r²SCAN relaxation of the host alone in the dipole's cell, with a search for lower electronic states, in our DFT code (576 atoms): 44 s on one H200.", "a search of a defect's sites and shapes, with the learned potential PET-MAD, 2 runs (576 atoms): 190 to 405 s each on 16 vCPUs (AMD EPYC, AMD EPYC 9755).", "r²SCAN relaxation of the defect in the dipole's cell, with a search for lower electronic states, in our DFT code, 15 runs (576 atoms): 59 to 474 s each on one H100.", "relaxations with a learned potential, and not DFT, 10 runs (576 atoms): 3 to 8 s each on one shared H100.", "HSE06 single point of the defect in the dipole's cell, with a search for lower electronic states, in our DFT code, 3 runs (576 atoms): 108 to 113 s each on one H100.", "HSE06 single point of the host alone in the dipole's cell, with a search for lower electronic states, in our DFT code (576 atoms): 79 s on one H200.", "r²SCAN relaxation of carriers that the clean core traps, in the dipole's cell, with a search for lower electronic states, in our DFT code, 2 runs (576 atoms): 50 to 233 s each on one H100.", "HSE06 single point of carriers that the clean core traps, in the dipole's cell, with a search for lower electronic states, in our DFT code (576 atoms): 93 s on one H100.", "dielectric-dependent r²SCAN hybrid single point of the defect in the dipole's cell, with a search for lower electronic states, in our DFT code (576 atoms): 150 s on one H100.", "dielectric-dependent r²SCAN hybrid single point of the host alone in the dipole's cell, with a search for lower electronic states, in our DFT code (576 atoms): 105 s on one H200.", "r²SCAN relaxation of the host alone in the perfect supercell, with a search for lower electronic states, in our DFT code (576 atoms): 35 s on one H200.", "r²SCAN relaxation of the defect in the perfect supercell, with a search for lower electronic states, in our DFT code, 8 runs (576 atoms): 53 to 349 s each on one H100.", "HSE06 single point of the defect in the perfect supercell, with a search for lower electronic states, in our DFT code, 5 runs (576 atoms): 109 to 2,693 s each on one H100.", "HSE06 single point of the host alone in the perfect supercell, with a search for lower electronic states, in our DFT code (576 atoms): 79 s on one H200.", "dielectric-dependent r²SCAN hybrid single point of the defect in the perfect supercell, with a search for lower electronic states, in our DFT code (576 atoms): 132 s on one H100.", "dielectric-dependent r²SCAN hybrid single point of the host alone in the perfect supercell, with a search for lower electronic states, in our DFT code (576 atoms): 112 s on one H200."]}